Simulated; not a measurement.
{"material": "amorphous Ta₅₁Ga₄₉ oxide", "family": "optical oxide films and glasses", "design": {"base": "Ta", "second": "Ga", "second_percent": 49, "third": null, "third_percent": 0, "fourth": null, "fourth_percent": 0}, "nominal_atomic_percent": {"Ga": 16.28, "O": 66.78, "Ta": 16.94}, "method": "One cell of this glass, which learned potentials quenched from the melt and DFT then relaxed. One cell's values scatter about the glass's. Springs kept the hot anions from pairing. So fast a quench leaves more disorder than a real glass has, and the composition may really crystallise or unmix. VASP then calculated the cells in r²SCAN+rVV10 at one k-point, without spin. A cell counts as relaxed if no force is over 0.15 eV/Å. A learned potential proposes how the ions follow a strain or a field, and directions in which it slides are pinned. That can leave one cell's modulus a fifth too high. The moduli are Voigt's averages, an upper bound. Neighbours are counted within 1.32 times the cation's usual distance to its three nearest anions, and their means are over the cations. The mean bond length averages each kind of bond's median. The formation energy is from the elements' crystals and molecules, whose runs had their own cutoff and k-meshes, with no correction. The electrons' responses are plain r²SCAN's. The spectrum is of independent electrons on a finer mesh, with the empty bands raised by HSE06's shift. Tauc's line is fitted where α is 30,000 to 200,000 per cm, and no gap is given where it ends well below the cells' lowest transitions. The index is at 633 nm, from ε∞ in a finite field, with that spectrum's dispersion.", "check_against_measurements": {"summary": "Against measurements on dense films and bulk glasses of oxides and oxynitrides, this method's mean error, and its root-mean-square error in a change, were: density 1% low and 5% (45 cases); Young's modulus 18% low and 21% (29 cases); index 1% high and 3% (34 cases); dielectric constant κ 3% low and 37% (76 cases); Tauc gap 13% low and 23% (31 cases, and 1 with no value). Over amorphous materials of all sorts, they were 1% high and 2% for 50 bond lengths, and 1% high and 13% for 53 coordination numbers. No formation energy or thermal conductivity was compared.", "properties": {"density": {"bar": "met", "least_change_taken_as_resolved": "12%"}, "Young's modulus": {"bar": "missed, with an error in a change of 21% (23% among films), against a bar of 11% and 64% for predicting no change", "least_change_taken_as_resolved": "26%"}, "refractive index": {"bar": "missed, with an error in a change of 4.1% among films, against a bar of 3.5% and 19% for predicting no change", "least_change_taken_as_resolved": "7%"}, "dielectric constant κ": {"bar": "missed, with an error in a change of 37% (45% among films), against a bar of 15% and 90% for predicting no change", "least_change_taken_as_resolved": "57%"}, "Tauc gap": {"bar": "missed, with an error in a change of 23%, against a bar of 9% and 39% for predicting no change", "least_change_taken_as_resolved": "26%"}, "mean bond length": {"bar": "missed, with an error in a change of 2.7% among films, against a bar of 2% and 22% for predicting no change", "least_change_taken_as_resolved": "4%"}, "mean coordination number": {"bar": "missed, with an error in a change of 13% (15% among films), against a bar of 10% and 69% for predicting no change", "least_change_taken_as_resolved": "17%"}}}, "atoms_in_the_cell": {"Ga": 17, "O": 68, "Ta": 17}, "density_g_per_cm3": 6.462, "youngs_modulus_gpa": 98.256, "mean_coordination": 5.0, "mean_bond_length_angstrom": 1.92, "formation_energy_ev_per_atom": -2.567, "static_dielectric_constant": 14.247, "refractive_index": 1.964, "tauc_gap_ev": 4.697, "bulk_modulus_gpa": 79.886, "shear_modulus_gpa": 37.936, "electronic_dielectric_constant": 3.725, "hse06_gap_between_levels_at_gamma_ev": 4.545, "failures": [], "structure_from_the_learned_potential": {"cubic_cell_side_angstrom": 11.18, "positions_angstrom": {"Ga": [[2.194, 5.449, 0.965], [6.324, 8.132, 1.754], [1.046, 3.256, 7.833], [6.459, 3.243, 10.088], [9.38, 7.355, 8.565], [0.383, 4.771, 3.315], [7.384, 7.599, 6.299], [1.472, 1.55, 3.288], [9.175, 10.236, 5.632], [6.642, 5.875, 9.169], [8.17, 5.771, 0.411], [10.099, 1.363, 7.06], [8.531, 9.538, 1.638], [10.027, 1.806, 4.042], [0.056, 9.886, 3.274], [2.898, 9.221, 4.27], [10.322, 7.307, 5.179]], "O": [[7.185, 9.262, 3.005], [3.316, 7.393, 4.783], [8.316, 6.452, 9.728], [5.314, 0.004, 5.976], [7.589, 2.404, 0.152], [7.437, 10.857, 10.13], [6.557, 5.01, 10.87], [11.075, 7.482, 9.207], [4.994, 6.804, 9.204], [7.2, 5.561, 7.364], [5.317, 10.099, 8.959], [0.791, 7.474, 6.07], [7.866, 5.391, 2.207], [7.963, 3.457, 8.938], [7.311, 6.798, 4.663], [0.315, 2.952, 3.85], [1.445, 1.076, 10.063], [2.838, 6.913, 1.87], [3.272, 6.072, 7.304], [2.649, 5.549, 10.411], [9.17, 0.942, 5.402], [10.376, 10.151, 10.042], [7.498, 9.49, 5.603], [9.502, 3.172, 6.751], [0.869, 1.538, 7.022], [1.517, 8.922, 3.201], [3.795, 0.035, 10.649], [8.902, 2.161, 2.699], [4.982, 4.981, 4.253], [4.588, 9.644, 3.737], [1.338, 9.634, 0.021], [3.243, 1.982, 3.255], [7.992, 7.882, 0.927], [5.345, 1.14, 1.191], [11.025, 3.513, 9.161], [9.508, 1.302, 8.821], [1.319, 0.778, 1.626], [6.667, 0.736, 3.635], [2.735, 3.409, 8.668], [1.088, 4.643, 6.653], [9.427, 4.461, 0.019], [6.063, 3.193, 2.494], [10.433, 5.862, 4.162], [3.404, 9.499, 7.027], [9.201, 7.247, 6.67], [0.703, 4.73, 1.559], [0.139, 0.429, 3.95], [2.332, 10.843, 5.133], [2.107, 5.262, 4.159], [10.225, 1.567, 0.137], [6.297, 2.531, 6.927], [7.449, 0.194, 7.631], [5.745, 8.002, 6.974], [5.52, 6.77, 2.603], [5.249, 4.222, 8.926], [5.487, 1.617, 9.533], [1.141, 10.107, 8.091], [3.621, 4.521, 1.995], [7.519, 11.077, 1.257], [3.595, 2.763, 0.12], [2.785, 8.213, 9.205], [10.037, 9.055, 4.479], [10.259, 10.157, 1.689], [8.304, 8.846, 8.462], [9.974, 10.566, 7.218], [7.615, 4.076, 4.98], [5.466, 9.27, 0.581], [3.563, 0.95, 7.894]], "Ta": [[5.735, 10.912, 10.998], [1.082, 8.879, 9.525], [0.277, 0.139, 0.256], [8.851, 10.566, 8.935], [6.828, 5.301, 3.728], [6.174, 10.336, 4.399], [7.312, 1.687, 1.921], [9.553, 2.97, 10.141], [1.965, 6.09, 5.906], [4.532, 8.566, 8.248], [3.662, 5.177, 8.939], [7.749, 3.781, 6.86], [2.252, 11.087, 6.952], [3.217, 1.593, 9.854], [3.785, 6.193, 3.301], [4.296, 2.744, 1.94], [5.785, 0.839, 7.588]]}}, "structure_relaxed_by_dft": {"cubic_cell_side_angstrom": 11.119, "positions_angstrom": {"Ga": [[2.176, 5.403, 0.948], [6.269, 8.072, 1.712], [0.918, 3.326, 7.822], [6.382, 3.237, 10.035], [9.287, 7.318, 8.526], [0.596, 4.546, 3.34], [7.288, 7.439, 6.211], [1.594, 1.298, 3.536], [9.096, 10.214, 5.59], [6.529, 5.846, 9.107], [8.117, 5.779, 0.387], [9.91, 1.367, 7.084], [8.617, 9.368, 1.663], [9.955, 1.808, 4.049], [0.122, 9.741, 3.304], [3.018, 9.082, 4.682], [10.342, 7.378, 5.279]], "O": [[7.146, 9.209, 2.926], [3.303, 7.175, 4.838], [8.22, 6.386, 9.647], [5.29, 0.043, 5.873], [7.583, 2.37, 0.096], [7.277, 10.756, 10.216], [6.454, 5.009, 10.839], [10.96, 7.461, 9.203], [4.916, 6.861, 9.009], [7.096, 5.613, 7.265], [5.155, 10.029, 8.701], [0.815, 7.575, 6.248], [7.951, 5.358, 2.182], [7.89, 3.498, 8.888], [7.374, 6.721, 4.547], [0.422, 2.801, 3.968], [1.383, 1.161, 10.079], [2.743, 6.841, 1.946], [3.103, 5.978, 7.196], [2.566, 5.605, 10.314], [9.001, 0.984, 5.41], [10.312, 10.105, 10.001], [7.433, 9.423, 5.569], [9.475, 3.199, 6.772], [0.762, 1.59, 7.013], [1.597, 8.871, 3.642], [3.625, 0.009, 10.419], [8.855, 2.439, 2.782], [5.026, 4.854, 4.192], [4.572, 9.487, 3.791], [1.446, 9.624, 10.996], [3.294, 2.006, 3.171], [7.951, 7.794, 0.884], [5.436, 1.041, 1.098], [10.933, 3.488, 9.212], [9.367, 1.298, 8.867], [1.346, 0.596, 1.794], [6.627, 0.729, 3.529], [2.657, 3.413, 8.613], [0.935, 4.628, 6.614], [9.382, 4.468, 0.052], [6.125, 3.193, 2.431], [11.11, 5.952, 4.42], [3.228, 9.478, 6.571], [9.125, 7.183, 6.65], [0.71, 4.599, 1.558], [11.071, 0.321, 3.966], [2.332, 0.222, 4.975], [2.293, 4.977, 4.147], [10.231, 1.551, 0.255], [6.259, 2.556, 6.85], [7.355, 0.193, 7.667], [5.579, 7.951, 6.662], [5.52, 6.667, 2.547], [5.179, 4.251, 8.841], [5.389, 1.618, 9.426], [1.115, 10.163, 7.947], [3.678, 4.507, 1.877], [8.14, 0.003, 1.45], [3.649, 2.729, 0.082], [2.688, 8.186, 8.899], [9.899, 8.971, 4.424], [10.433, 9.8, 1.632], [8.174, 8.792, 8.47], [9.833, 10.511, 7.229], [7.668, 4.063, 4.966], [5.362, 9.214, 0.59], [3.493, 0.998, 7.775]], "Ta": [[5.464, 10.814, 10.816], [1.008, 8.899, 9.349], [0.318, 0.085, 0.361], [8.711, 10.503, 8.979], [6.848, 5.192, 3.645], [6.162, 10.257, 4.338], [7.433, 1.638, 1.914], [9.466, 2.924, 10.203], [1.76, 6.042, 5.746], [4.373, 8.516, 7.94], [3.583, 5.231, 8.836], [7.71, 3.804, 6.853], [2.12, 0.142, 6.809], [3.112, 1.699, 9.736], [3.796, 6.084, 3.301], [4.365, 2.74, 1.902], [5.707, 0.871, 7.497]]}}, "run_times": ["melt and quench on the learned potential PET-MAD-S 1.6 (with VASP's single points, to correct its pressure), 6 runs (102 to 103 atoms): 2,753 to 5,560 s each on 16 vCPUs (AMD EPYC).", "r²SCAN+rVV10 relaxation in VASP, 6 runs (102 to 103 atoms): 874 to 6,448 s each on 16 vCPUs (AMD EPYC).", "r²SCAN response to a field in VASP, 4 runs (102 to 103 atoms): 1,883 to 3,687 s each on 16 vCPUs (AMD EPYC, Intel Xeon).", "r²SCAN+rVV10 force constants in VASP, 4 runs (102 to 103 atoms): 1,232 to 1,575 s each on 16 vCPUs (AMD EPYC, Intel Xeon).", "r²SCAN+rVV10 elastic constants in VASP, 6 runs (102 to 103 atoms): 2,479 to 7,271 s each on 16 vCPUs (AMD EPYC, Intel Xeon).", "HSE06 levels in VASP, 4 runs (102 to 103 atoms): 252 to 592 s each on 16 vCPUs (AMD EPYC, Intel Xeon).", "r²SCAN optical spectrum in VASP, 4 runs (102 to 103 atoms): 1,300 to 2,788 s each on 16 vCPUs (AMD EPYC, Intel Xeon)."]}